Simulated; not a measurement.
{"series": "Loss of OtBu from Hf(OtBu)3Z as a radical, in the gas", "what_changes": "the ligand Z, which stays", "about": "These values are gathered from the members' own records, and the series may have further members that aren't given here. A pair of members is compared in the methods that have both. The methods disagree on it if two put it in opposite orders, each by more than any stated margin, and it's otherwise too close to tell if one is within that margin. Signs are counted likewise. A percentage is null where the mean size is within the margin. Agreement between methods doesn't show that they're right.", "quantities": [{"quantity": "the reaction's enthalpy at 298 K, in kJ/mol", "methods_and_checks": ["Single points, in Gaussian bases, on PBE0-D3(BJ) structures, with shared vibrational and spin–orbit terms. CCSD(T) is in a triple-zeta basis, with MP2's correction to quadruple zeta. A member may never have been made. The check that follows covers only the members that are marked as within it. On 30 measured transition metals' bond enthalpies (nearly all to F, Cl or methyl, and none of them to Zr or Hf), ωB97M-V is off by a mean of 18 kJ/mol (4.8%), and passes the marks that were set beforehand."], "members": [{"member": "HfCp(OtBu)3 (Z = Cp)", "ωB97M-V": 478.3, "PBE0-D3(BJ)": 456.5, "r²SCAN-D4": 452.5, "ωB97M(2)": 481.0}, {"member": "Hf(MeCp)(OtBu)3 (Z = MeCp, methylcyclopentadienyl)", "ωB97M-V": 482.8, "PBE0-D3(BJ)": 459.5, "r²SCAN-D4": 456.3, "ωB97M(2)": 484.8}, {"member": "Hf(OtBu)4 (Z = OtBu, tert-butoxo)", "ωB97M-V": 503.2, "PBE0-D3(BJ)": 482.9, "r²SCAN-D4": 475.2, "ωB97M(2)": 504.0}], "agreement": {"margin": 4.0, "all methods": {"on_each_member's_sign": {"agree": 3, "disagree": 0}, "on_each_pair's_order": {"agree": 2, "disagree": 0, "too_close_to_tell": 1}}, "PBE0-D3(BJ) against ωB97M-V": {"on_each_member's_sign": {"agree": 3, "disagree": 0}, "on_each_pair's_order": {"agree": 2, "disagree": 0, "too_close_to_tell": 1}, "mean_difference": -21.8, "mean_absolute_difference_as_percent_of_the_mean_size": 4.5, "mean_absolute_difference_in_changes_between_members_as_percent_of_their_mean_size": 12.0}, "r²SCAN-D4 against ωB97M-V": {"on_each_member's_sign": {"agree": 3, "disagree": 0}, "on_each_pair's_order": {"agree": 2, "disagree": 0, "too_close_to_tell": 1}, "mean_difference": -26.8, "mean_absolute_difference_as_percent_of_the_mean_size": 5.5, "mean_absolute_difference_in_changes_between_members_as_percent_of_their_mean_size": 8.8}, "ωB97M(2) against ωB97M-V": {"on_each_member's_sign": {"agree": 3, "disagree": 0}, "on_each_pair's_order": {"agree": 2, "disagree": 0, "too_close_to_tell": 1}, "mean_difference": 1.83, "mean_absolute_difference_as_percent_of_the_mean_size": 0.4, "mean_absolute_difference_in_changes_between_members_as_percent_of_their_mean_size": 7.6}}}, {"quantity": "the length of the bond that breaks, in Å", "methods_and_checks": ["Relaxed in PBE0-D3(BJ), in the DFT code. On 33 measured gas-phase bond lengths, PBE0-D3(BJ) is off by a mean of 0.009 Å (0.5%), and passes the marks that were set beforehand."], "members": [{"member": "HfCp(OtBu)3 (Z = Cp)", "PBE0-D3(BJ)": 1.92}, {"member": "Hf(MeCp)(OtBu)3 (Z = MeCp, methylcyclopentadienyl)", "PBE0-D3(BJ)": 1.934}, {"member": "Hf(OtBu)4 (Z = OtBu, tert-butoxo)", "PBE0-D3(BJ)": 1.918}]}]}